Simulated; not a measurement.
{"formula": "WMo2S6", "space_group": "P3m1", "property": "phonon spectrum", "method": {"name": "harmonic phonons by finite displacements in r²SCAN+rVV10", "program": "Our DFT code for the forces and phonopy 4.13 for the interpolation, with our own scripts for the force constants and sums", "known_error": "In our tests of r²SCAN, 11 of 136 crystals with a measured structure had an imaginary mode, and in 7 crystals whose lowest mode was at 20i to 73i cm⁻¹, VASP's lay within 9 cm⁻¹ of it."}, "notes": ["The force constants are from frozen waves at 8 distinct wavevectors, on a superlattice that is at least 10 Å across.", "The LO–TO splitting is from Born charges and ε∞ found by perturbation theory in our DFT code with r²SCAN.", "The zone's boundary is listed only where a wave doubles the cell.", "The dispersion's lines are in the reciprocal axes of the conventional cell, and run from Γ up to the wave that doubles the primitive cell. A point with * is interpolated, which is least sure for the lowest branches, and can make a real mode imaginary. At ζ = 0 the longitudinal modes have their shift for that direction.", "A negative frequency is an imaginary one.", "The values leave out spin–orbit coupling."], "caution": "Some of these results are doubtful; see the notes after them.", "structure": {"cell": {"a": 3.171, "c": 19.266}, "sites": [["W", "1a", 0, 0, 0], ["Mo", "1a", 0, 0, 0.3538], ["Mo", "1b", "1/3", "2/3", 0.6765], ["S", "1a", 0, 0, 0.5958], ["S", "1a", 0, 0, 0.7573], ["S", "1b", "1/3", "2/3", 0.0811], ["S", "1b", "1/3", "2/3", 0.273], ["S", "1b", "1/3", "2/3", 0.4346], ["S", "1b", "1/3", "2/3", 0.9189]], "relaxed_in": "r²SCAN+rVV10", "starting_structure": "a calculated one from the Alexandria database"}, "values": {"has_imaginary_modes": true, "most_imaginary_frequency_cm-1": -11, "most_imaginary_at": "A", "highest_frequency_cm-1": 473, "optical_frequencies_at_gamma_cm-1": [5, 5, 26, 26, 37, 46, 285, 285, 286, 286, 296, 296, 356, 356, 384, 384, 384, 384, 411, 414, 424, 440, 471, 473], "frequencies_at_zone_boundary_cm-1": {"A": [-11, -11, 14, 14, 21, 25, 25, 25, 49, 285, 285, 286, 286, 296, 296, 356, 356, 384, 384, 384, 384, 411, 414, 424, 440, 472, 473], "M": [132, 146, 158, 160, 176, 177, 181, 236, 237, 308, 310, 324, 332, 337, 343, 348, 361, 362, 365, 366, 374, 376, 388, 389, 408, 411, 411], "L": [132, 146, 158, 160, 176, 177, 181, 236, 237, 308, 310, 324, 333, 336, 343, 348, 361, 362, 365, 366, 374, 376, 388, 389, 408, 411, 411]}, "dispersion_cm-1": {"(ζ, 0, 0)": {"ζ = 0": [0, 0, 0, 5, 5, 26, 26, 37, 46, 285, 285, 286, 286, 296, 296, 356, 356, 384, 384, 384, 386, 411, 414, 424, 440, 471, 473], "ζ = 1/4*": [81, 96, 99, 101, 118, 121, 143, 179, 180, 296, 298, 311, 327, 329, 339, 350, 358, 361, 362, 377, 377, 397, 414, 414, 418, 425, 426], "ζ = 1/2": [132, 146, 158, 160, 176, 177, 181, 236, 237, 308, 310, 324, 332, 337, 343, 348, 361, 362, 365, 366, 374, 376, 388, 389, 408, 411, 411]}, "(ζ, ζ, 0)": {"ζ = 0": [0, 0, 0, 5, 5, 26, 26, 37, 46, 285, 285, 286, 286, 296, 296, 356, 356, 384, 384, 384, 386, 411, 414, 424, 440, 471, 473], "ζ = 1/3": [144, 152, 186, 187, 188, 189, 190, 240, 241, 321, 323, 336, 341, 342, 343, 345, 355, 358, 361, 365, 371, 371, 380, 382, 394, 396, 397], "ζ = 1/2": [132, 146, 158, 160, 176, 177, 181, 236, 237, 308, 310, 324, 332, 337, 343, 348, 361, 362, 365, 366, 374, 376, 388, 389, 408, 411, 411]}, "(0, 0, ζ)": {"ζ = 0": [0, 0, 0, 5, 5, 26, 26, 37, 46, 285, 285, 286, 286, 296, 296, 356, 356, 384, 384, 384, 384, 411, 414, 424, 440, 472, 473], "ζ = 1/4*": [-9, -9, 11, 11, 12, 26, 26, 32, 48, 285, 285, 286, 286, 296, 296, 356, 356, 384, 384, 384, 384, 411, 414, 424, 440, 472, 473], "ζ = 1/2": [-11, -11, 14, 14, 21, 25, 25, 25, 49, 285, 285, 286, 286, 296, 296, 356, 356, 384, 384, 384, 384, 411, 414, 424, 440, 472, 473]}}, "density_of_states": {"bin_width_cm-1": 25, "percent_of_modes": [0, 1, 2, 2, 4, 7, 7, 5, 2, 3, 0, 3, 9, 13, 18, 11, 12, 1, 1], "percent_imaginary": "<0.1"}, "mean_frequency_cm-1": null, "zero_point_energy_meV_per_atom": null, "vibrational_entropy_J_per_K_mol_atoms": null, "isochoric_heat_capacity_J_per_K_mol_atoms": null}, "ground_state": {"method": "r²SCAN+rVV10", "program": "our DFT code", "energy_above_hull_meV_per_atom": 8, "magnetic_order": "none"}, "notes_on_the_results": {"notes": ["There are imaginary modes at 1 of the 8 wavevectors that were calculated. The lowest calculated mode is 11i cm⁻¹ at A. It has 35% of its kinetic energy on Mo, 34% on S and 31% on W, and moves the atoms mostly perpendicular to c. So the crystal would probably distort at 0 K, unless zero-point motion prevents it. Heat can make such a structure stable, which harmonic phonons can't show.", "The optical frequencies at Γ are without the shift of the longitudinal modes, which takes none above the highest.", "The sums over the modes don't count as values, since they need every mode to be real. With every imaginary mode taken as a real one of the same size, the sums over the zone give a mean frequency of 292 cm⁻¹, a zero-point energy of 54.3 meV per atom, and at 298 K an entropy of 21.2 and a heat capacity of 20.9 J/(K·mol of atoms). The lowest gap in the spectrum runs from 241 to 285 cm⁻¹.", "The remaining notes are on the crystal's structure and ground state.", "At its size, the gap in r²SCAN+rVV10 is typically 20 to 40% too narrow, by our tests, and can be under half the real one."]}, "run_times": {"this_property": ["Our DFT code, r²SCAN+rVV10 single point (9 atoms, 216 k-points): 13 s on 4 vCPUs (AMD EPYC).", "Our DFT code, r²SCAN+rVV10 single point, 106 runs: from 6 s (9 atoms, 216 k-points) to 61 s (54 atoms, 36 k-points) on 16 vCPUs (AMD EPYC), summing to 48 min.", "Our DFT code, r²SCAN DFPT permittivity and Born charges with their ground state (9 atoms, 144 k-points, further k-points of its own for the field's response): 19 s on 16 vCPUs (AMD EPYC).", "phonopy, phonon spectrum and thermal properties from given force constants (9 atoms): 3 s on 4 vCPUs (AMD EPYC).", "phonopy, phonon density of states from given force constants (9 atoms): 2 s on 4 vCPUs (AMD EPYC).", "phonopy, phonon dispersion from given force constants (9 atoms): 2 s on 4 vCPUs (AMD EPYC).", "Together these used 13 vCPU-hours."]}}